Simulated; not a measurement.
{"formula": "Cs3Sm3PuS8", "space_group": "R-3m", "property": "band gap", "method": {"name": "HSE06, without phonons or spin–orbit coupling", "program": "our DFT code", "known_error": "We have no test on such magnets, and in our tests on four magnetic dioxides of actinides HSE06 missed the measured gap by 0.3 eV on average."}, "notes": ["The least direct gap is taken within one spin.", "Real 4f levels can lie within the gap, and absorb light below it.", "Spin–orbit coupling, which is left out, splits a partly filled f shell, and may change this gap markedly.", "Coordinates of k are in the reciprocal axes of the conventional cell.", "The remaining notes are on the crystal's structure and ground state.", "Sm is calculated as trivalent, with its 4f electrons held in the core, so their moment and levels are left out. Its PAW file is pslibrary's, regenerated with an added f projector that was set by agreement with VASP.", "Sm's empty 4f level may really lie below the conduction band, and narrow the gap.", "A partly filled 5f shell has several states in r²SCAN, and a calculation can end in one that is up to 0.1 eV per atom above the lowest, with another gap and another ranking of the magnetic orders.", "r²SCAN puts the filled 5f levels of plutonium too high and the empty ones too low, so the real gap may be much wider than r²SCAN's.", "The ground state's values with spin–orbit coupling are our DFT code's without it, plus the changes that VASP finds in r²SCAN, since our DFT code can't add it with our PAW files that hold 4f electrons in the core.", "r²SCAN+rVV10 can choose the wrong magnetic order, or give one to a crystal that really has none."], "caution": "The crystal's structure or ground state is in some doubt; see the notes after the results.", "values": {"band_gap_eV": 1.96, "gap_type": "indirect", "valence_top_at": "Γ", "conduction_bottom_at": "zone-boundary point k = (0, 0.5, 1)", "least_direct_gap_eV": 2.09, "least_direct_gap_at": "zone-boundary point k = (0, 0.5, 1)", "band_gap_with_spin_orbit_eV": null}, "structure": {"cell": {"a": 8.191, "c": 24.43}, "sites": [["Cs", "9d", 0.5, 0, 0.5], ["Sm", "9e", 0.5, 0, 0], ["Pu", "3a", 0, 0, 0], ["S", "6c", 0, 0, 0.2717], ["S", "18h", 0.1612, 0.8388, 0.0598]], "relaxed_in": "r²SCAN+rVV10", "starting_structure": "a calculated one from the Alexandria database"}, "ground_state": {"method": "r²SCAN+rVV10", "program": "our DFT code", "energy_above_hull_meV_per_atom": 14, "band_gap_eV": 0.84, "band_gap_with_spin_orbit_eV": 0.89, "magnetic_order_without_4f_moments": "ferromagnetic", "kind_of_order_is_decided_in_this_method": false}, "notes_on_the_results": {"notes": ["Both edges belong to the majority spin.", "HSE06 with spin–orbit coupling isn't set up here for magnets. The change that the coupling makes in VASP's r²SCAN would leave a gap of 2.01 eV, but what it does to this partly filled shell there needn't hold in HSE06.", "The remaining notes are on the crystal's structure and ground state.", "The ground state's moments on plutonium are the spins alone, without the orbital moments that spin–orbit coupling brings. The real moments on plutonium, and their order, may be quite different, or they may vanish.", "The magnetic order is undecided, since the lowest states are too close to rank with confidence.", "The gap depends on the order: in r²SCAN+rVV10 and on the same k-points, another state, with opposed spins and no net moment, has a gap that is 0.12 eV wider."]}, "run_times": {"this_property": ["Our DFT code, HSE06 single point with band energies, 2 runs (15 atoms, 16 k-points, bands at 5 k-points, spin-polarised): 7.7 to 20 min each on 16 vCPUs.", "Our DFT code, PBEsol+U single point, 3 runs (15 atoms, 6 k-points, spin-polarised): 16 to 91 s each on 4 vCPUs (Intel Xeon), summing to 2.9 min.", "Our DFT code, PBEsol+U search for the lowest filling of the orbitals (15 atoms, 6 k-points, spin-polarised, light settings): 3.2 min on 4 vCPUs (Intel Xeon).", "Together these used 7.7 vCPU-hours."]}}